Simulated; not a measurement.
{"series": "Wet etching of Al(OH)₂(H₂O)–OSi(OH)₃, with 3 further water molecules", "what_changes": "the etchant", "about": "These values are gathered from the members' own records, and the series may have further members that aren't given here. A pair of members is compared in the methods that have both. The methods disagree on it if two put it in opposite orders, each by more than any stated margin, and it's otherwise too close to tell if one is within that margin. Signs are counted likewise. A percentage is null where the mean size is within the margin. Agreement between methods doesn't show that they're right.", "quantities": [{"quantity": "the free-energy barrier at 25 °C, in kJ/mol, as the largest rise from the separate reactants, their complex or an intermediate", "methods_and_checks": ["Each cluster is a free molecule, whose name gives the bond that breaks after a dash, or as atoms 1 and 2 of its SMILES, and one step's rate isn't a film's etch rate. The functionals' values are def2-TZVPD single points by PySCF 2.15.1, in SMD water unless another continuum is named, on B3LYP-D4's structures, which a learned potential proposed, and with B3LYP-D4's vibrations. Any CCSD(T) is Psi4 1.11's DLPNO, with MP2's correction to the basis limit and ωB97M-V's solvation. The separate reactants are the cluster alone, and the etchant with its waters, each at 1 mol/L but for water, which is pure. Every method's barrier is along the path whose top is the lowest found by ωB97M-V, though it may start from a minimum beside that path, and every method's highest free energy is on that same path, which needn't be the lowest by the other methods. These calculations missed their check against measurements. ωB97M-V's barriers are 13 kJ/mol (17%) off on average for molecules in water, and order 49 of 53 clearly different pairs rightly, but its differences are about as far off as the measured ones are large. Against films' etch rates it's 27 kJ/mol (30%) off for Si, Ge and their compounds, and 44 (54%) too low for metals' oxides. It orders only 24 of 35 clear pairs of films rightly, and wrongly makes nitride faster than silica in dilute HF, and Ge slower than Si in H₂O₂.", "A metal starts with at most four neighbours here, fewer than it has in many solids, and so may react far more easily than its film. Its levels include its uptake of water, which is taken to be fast, so they aren't like for like with a nonmetal's. It can take up only the case's own few waters, which it shares with any second metal, so it may still have too few.", {"for": ["OH⁻", "H₃O⁺ (hydrolysis)", "water, helped by NH₃"], "about": "Water's own path also runs in such a bath, so a barrier above water's doesn't mean that this etchant slows the step."}, {"for": ["two HF", "HF with H₃O⁺", "HF₂⁻ with NH₄⁺", "HCl", "HBr"], "about": "The etchant's parts start together, and the cost of bringing them together from a dilute bath is left out."}], "members": [{"member": "water", "note": "Hydrolysis.", "ωB97M-V": 40.7, "PBE0-D3(BJ)": 44.1, "r²SCAN-D4": 40.5, "LC-ωPBE-D3(BJ)": 42.1, "CCSD(T)": 43.8, "ωB97M-V in C-PCM": 40.8}, {"member": "OH⁻", "note": "Hydrolysis.", "ωB97M-V": 52.4, "PBE0-D3(BJ)": 58.6, "r²SCAN-D4": 54.0, "LC-ωPBE-D3(BJ)": 54.0, "CCSD(T)": 54.0, "ωB97M-V in C-PCM": 52.4}, {"member": "H₃O⁺ (hydrolysis)", "note": "Hydrolysis.", "ωB97M-V": 47.9, "PBE0-D3(BJ)": 34.8, "r²SCAN-D4": 42.8, "LC-ωPBE-D3(BJ)": 43.6, "CCSD(T)": 49.2, "ωB97M-V in C-PCM": 55.8}, {"member": "HF", "note": "Binding first.", "ωB97M-V": 45.5, "PBE0-D3(BJ)": 42.9, "r²SCAN-D4": 43.6, "LC-ωPBE-D3(BJ)": 44.0, "CCSD(T)": 49.1, "ωB97M-V in C-PCM": 48.6}, {"member": "F⁻", "note": "Binding first.", "ωB97M-V": 67.6, "PBE0-D3(BJ)": 65.2, "r²SCAN-D4": 53.6, "LC-ωPBE-D3(BJ)": 63.9, "CCSD(T)": 77.3, "ωB97M-V in C-PCM": 67.6}, {"member": "HF₂⁻", "note": "Binding first.", "ωB97M-V": 59.6, "PBE0-D3(BJ)": 57.2, "r²SCAN-D4": 46.5, "LC-ωPBE-D3(BJ)": 54.6, "CCSD(T)": 69.7, "ωB97M-V in C-PCM": 66.7}, {"member": "two HF", "note": "Binding first. Its zero leaves out the coming together of HF and HF from a dilute bath, whose free energy is +4 kJ/mol by ωB97M-V at 1 mol/L, from three waters round each.", "ωB97M-V": 44.3, "PBE0-D3(BJ)": 37.8, "r²SCAN-D4": 40.2, "LC-ωPBE-D3(BJ)": 41.4, "ωB97M-V in C-PCM": 46.4}, {"member": "HF with H₃O⁺", "note": "Binding first. Its zero leaves out the coming together of HF and H₃O⁺ from a dilute bath, whose free energy is +21 kJ/mol by ωB97M-V at 1 mol/L, from three waters round each.", "ωB97M-V": 66.2, "PBE0-D3(BJ)": 60.8, "r²SCAN-D4": 61.3, "LC-ωPBE-D3(BJ)": 64.9, "CCSD(T)": 69.6, "ωB97M-V in C-PCM": 83.0}, {"member": "HF₂⁻ with NH₄⁺", "note": "Binding first. Its zero leaves out the coming together of HF₂⁻ and NH₄⁺ from a dilute bath, whose free energy is +11 kJ/mol by ωB97M-V at 1 mol/L, from three waters round each.", "ωB97M-V": 57.6, "PBE0-D3(BJ)": 60.1, "r²SCAN-D4": 46.1, "LC-ωPBE-D3(BJ)": 54.8, "ωB97M-V in C-PCM": 64.6}, {"member": "H₃PO₄", "note": "Binding first.", "ωB97M-V": 45.9, "PBE0-D3(BJ)": 35.0, "r²SCAN-D4": 44.3, "LC-ωPBE-D3(BJ)": 46.9, "ωB97M-V in C-PCM": 45.5}, {"member": "H₂PO₄⁻", "note": "Binding first.", "ωB97M-V": 43.1, "PBE0-D3(BJ)": 48.0, "r²SCAN-D4": 44.0, "LC-ωPBE-D3(BJ)": 43.5, "ωB97M-V in C-PCM": 56.0}, {"member": "HCl", "note": "Binding first. Its zero leaves out the coming together of Cl⁻ and H₃O⁺ from a dilute bath, whose free energy is +22 kJ/mol by ωB97M-V at 1 mol/L, from three waters round each.", "ωB97M-V": 60.3, "PBE0-D3(BJ)": 50.4, "r²SCAN-D4": 56.4, "LC-ωPBE-D3(BJ)": 57.8, "CCSD(T)": 61.6, "ωB97M-V in C-PCM": 57.1}, {"member": "HBr", "note": "Binding first. Its zero leaves out the coming together of Br⁻ and H₃O⁺ from a dilute bath, whose free energy is +25 kJ/mol by ωB97M-V at 1 mol/L, from three waters round each.", "ωB97M-V": 67.4, "PBE0-D3(BJ)": 55.1, "r²SCAN-D4": 61.9, "LC-ωPBE-D3(BJ)": 62.8, "ωB97M-V in C-PCM": 69.5}, {"member": "NH₃", "note": "Binding first.", "ωB97M-V": 57.1, "PBE0-D3(BJ)": 56.8, "r²SCAN-D4": 51.6, "LC-ωPBE-D3(BJ)": 55.5, "ωB97M-V in C-PCM": 52.1}, {"member": "water, helped by NH₃", "note": "Hydrolysis.", "ωB97M-V": 69.9, "PBE0-D3(BJ)": 73.7, "r²SCAN-D4": 68.4, "LC-ωPBE-D3(BJ)": 70.6, "ωB97M-V in C-PCM": 70.4}, {"member": "NH₂OH, by its O", "note": "Binding first.", "ωB97M-V": 55.9, "PBE0-D3(BJ)": 57.8, "r²SCAN-D4": 45.7, "LC-ωPBE-D3(BJ)": 54.7, "ωB97M-V in C-PCM": 61.4}, {"member": "HO₂⁻, keeping its O–O bond", "note": "Binding first.", "ωB97M-V": 70.6, "PBE0-D3(BJ)": 68.1, "r²SCAN-D4": 55.9, "LC-ωPBE-D3(BJ)": 67.3, "ωB97M-V in C-PCM": 68.7}, {"member": "H₂O₂, keeping its O–O bond", "note": "Binding first.", "ωB97M-V": 47.7, "PBE0-D3(BJ)": 56.8, "r²SCAN-D4": 52.0, "LC-ωPBE-D3(BJ)": 52.7, "CCSD(T)": 50.1, "ωB97M-V in C-PCM": 50.8}, {"member": "acetic acid", "note": "Binding first.", "ωB97M-V": 43.2, "PBE0-D3(BJ)": 36.2, "r²SCAN-D4": 38.7, "LC-ωPBE-D3(BJ)": 41.5, "ωB97M-V in C-PCM": 45.6}, {"member": "oxalic acid", "note": "Binding first.", "ωB97M-V": 56.9, "PBE0-D3(BJ)": 54.4, "r²SCAN-D4": 55.2, "LC-ωPBE-D3(BJ)": 57.2, "ωB97M-V in C-PCM": 65.6}], "agreement": {"margin": 4.0, "all methods": {"on_each_member's_sign": {"agree": 20, "disagree": 0}, "on_each_pair's_order": {"agree": 80, "disagree": 31, "too_close_to_tell": 79}}, "PBE0-D3(BJ) against ωB97M-V": {"on_each_member's_sign": {"agree": 20, "disagree": 0}, "on_each_pair's_order": {"agree": 114, "disagree": 8, "too_close_to_tell": 68}, "mean_difference": -2.3, "mean_absolute_difference_as_percent_of_the_mean_size": 10.0, "mean_absolute_difference_in_changes_between_members_as_percent_of_their_mean_size": 64.3}, "r²SCAN-D4 against ωB97M-V": {"on_each_member's_sign": {"agree": 20, "disagree": 0}, "on_each_pair's_order": {"agree": 109, "disagree": 6, "too_close_to_tell": 75}, "mean_difference": -4.85, "mean_absolute_difference_as_percent_of_the_mean_size": 10.1, "mean_absolute_difference_in_changes_between_members_as_percent_of_their_mean_size": 52.9}, "LC-ωPBE-D3(BJ) against ωB97M-V": {"on_each_member's_sign": {"agree": 20, "disagree": 0}, "on_each_pair's_order": {"agree": 130, "disagree": 0, "too_close_to_tell": 60}, "mean_difference": -1.3, "mean_absolute_difference_as_percent_of_the_mean_size": 4.3, "mean_absolute_difference_in_changes_between_members_as_percent_of_their_mean_size": 24.8}, "ωB97M-V in C-PCM against ωB97M-V": {"on_each_member's_sign": {"agree": 20, "disagree": 0}, "on_each_pair's_order": {"agree": 123, "disagree": 3, "too_close_to_tell": 64}, "mean_difference": 3.44, "mean_absolute_difference_as_percent_of_the_mean_size": 8.2, "mean_absolute_difference_in_changes_between_members_as_percent_of_their_mean_size": 52.4}, "CCSD(T) against ωB97M-V": {"on_each_member's_sign": {"agree": 9, "disagree": 0}, "on_each_pair's_order": {"agree": 29, "disagree": 0, "too_close_to_tell": 7}, "mean_difference": 4.06, "mean_absolute_difference_as_percent_of_the_mean_size": 7.5, "mean_absolute_difference_in_changes_between_members_as_percent_of_their_mean_size": 31.7}}}, {"quantity": "the path's highest free energy above the separate reactants at 25 °C, in kJ/mol", "methods_and_checks": ["Each cluster is a free molecule, whose name gives the bond that breaks after a dash, or as atoms 1 and 2 of its SMILES, and one step's rate isn't a film's etch rate. The functionals' values are def2-TZVPD single points by PySCF 2.15.1, in SMD water unless another continuum is named, on B3LYP-D4's structures, which a learned potential proposed, and with B3LYP-D4's vibrations. Any CCSD(T) is Psi4 1.11's DLPNO, with MP2's correction to the basis limit and ωB97M-V's solvation. The separate reactants are the cluster alone, and the etchant with its waters, each at 1 mol/L but for water, which is pure. Every method's barrier is along the path whose top is the lowest found by ωB97M-V, though it may start from a minimum beside that path, and every method's highest free energy is on that same path, which needn't be the lowest by the other methods. These calculations missed their check against measurements. ωB97M-V's barriers are 13 kJ/mol (17%) off on average for molecules in water, and order 49 of 53 clearly different pairs rightly, but its differences are about as far off as the measured ones are large. Against films' etch rates it's 27 kJ/mol (30%) off for Si, Ge and their compounds, and 44 (54%) too low for metals' oxides. It orders only 24 of 35 clear pairs of films rightly, and wrongly makes nitride faster than silica in dilute HF, and Ge slower than Si in H₂O₂.", "A metal starts with at most four neighbours here, fewer than it has in many solids, and so may react far more easily than its film. Its levels include its uptake of water, which is taken to be fast, so they aren't like for like with a nonmetal's. It can take up only the case's own few waters, which it shares with any second metal, so it may still have too few.", {"for": ["OH⁻", "H₃O⁺ (hydrolysis)", "water, helped by NH₃"], "about": "Water's own path also runs in such a bath, so a barrier above water's doesn't mean that this etchant slows the step."}, {"for": ["two HF", "HF with H₃O⁺", "HF₂⁻ with NH₄⁺", "HCl", "HBr"], "about": "The etchant's parts start together, and the cost of bringing them together from a dilute bath is left out."}], "members": [{"member": "water", "ωB97M-V": 26.7, "PBE0-D3(BJ)": 21.4, "r²SCAN-D4": 15.4, "LC-ωPBE-D3(BJ)": 28.4, "CCSD(T)": 35.2, "ωB97M-V in C-PCM": 24.0}, {"member": "OH⁻", "ωB97M-V": -21.9, "PBE0-D3(BJ)": -15.8, "r²SCAN-D4": -25.9, "LC-ωPBE-D3(BJ)": -13.1, "CCSD(T)": -17.0, "ωB97M-V in C-PCM": -37.7}, {"member": "H₃O⁺ (hydrolysis)", "ωB97M-V": 23.0, "PBE0-D3(BJ)": 19.7, "r²SCAN-D4": 18.0, "LC-ωPBE-D3(BJ)": 25.3, "CCSD(T)": 27.5, "ωB97M-V in C-PCM": 17.3}, {"member": "HF", "ωB97M-V": 13.0, "PBE0-D3(BJ)": 11.3, "r²SCAN-D4": 4.5, "LC-ωPBE-D3(BJ)": 16.5, "CCSD(T)": 20.3, "ωB97M-V in C-PCM": 8.3}, {"member": "F⁻", "ωB97M-V": 17.3, "PBE0-D3(BJ)": 13.5, "r²SCAN-D4": 4.4, "LC-ωPBE-D3(BJ)": 22.8, "CCSD(T)": 26.3, "ωB97M-V in C-PCM": 8.7}, {"member": "HF₂⁻", "ωB97M-V": 12.5, "PBE0-D3(BJ)": 11.3, "r²SCAN-D4": -1.1, "LC-ωPBE-D3(BJ)": 20.2, "CCSD(T)": 24.3, "ωB97M-V in C-PCM": 5.1}, {"member": "two HF", "ωB97M-V": 0.7, "PBE0-D3(BJ)": -1.3, "r²SCAN-D4": -10.9, "LC-ωPBE-D3(BJ)": 2.1, "ωB97M-V in C-PCM": 2.8}, {"member": "HF with H₃O⁺", "ωB97M-V": -13.4, "PBE0-D3(BJ)": -9.3, "r²SCAN-D4": -11.9, "LC-ωPBE-D3(BJ)": -6.8, "CCSD(T)": -11.5, "ωB97M-V in C-PCM": -18.0}, {"member": "HF₂⁻ with NH₄⁺", "ωB97M-V": 4.6, "PBE0-D3(BJ)": -1.2, "r²SCAN-D4": -11.5, "LC-ωPBE-D3(BJ)": 3.1, "ωB97M-V in C-PCM": 7.2}, {"member": "H₃PO₄", "ωB97M-V": 6.2, "PBE0-D3(BJ)": -0.9, "r²SCAN-D4": -4.7, "LC-ωPBE-D3(BJ)": 5.7, "ωB97M-V in C-PCM": 7.9}, {"member": "H₂PO₄⁻", "ωB97M-V": -3.4, "PBE0-D3(BJ)": -7.8, "r²SCAN-D4": -13.9, "LC-ωPBE-D3(BJ)": -3.5, "ωB97M-V in C-PCM": -17.0}, {"member": "HCl", "ωB97M-V": 12.3, "PBE0-D3(BJ)": 15.1, "r²SCAN-D4": 13.1, "LC-ωPBE-D3(BJ)": 14.8, "CCSD(T)": 15.4, "ωB97M-V in C-PCM": 1.4}, {"member": "HBr", "ωB97M-V": 25.9, "PBE0-D3(BJ)": 27.3, "r²SCAN-D4": 25.7, "LC-ωPBE-D3(BJ)": 27.4, "ωB97M-V in C-PCM": 15.7}, {"member": "NH₃", "ωB97M-V": 23.2, "PBE0-D3(BJ)": 13.1, "r²SCAN-D4": 5.5, "LC-ωPBE-D3(BJ)": 20.4, "ωB97M-V in C-PCM": 10.1}, {"member": "water, helped by NH₃", "ωB97M-V": 29.6, "PBE0-D3(BJ)": 24.0, "r²SCAN-D4": 15.5, "LC-ωPBE-D3(BJ)": 28.8, "ωB97M-V in C-PCM": 25.0}, {"member": "NH₂OH, by its O", "ωB97M-V": 29.1, "PBE0-D3(BJ)": 20.2, "r²SCAN-D4": 5.8, "LC-ωPBE-D3(BJ)": 25.8, "ωB97M-V in C-PCM": 25.9}, {"member": "HO₂⁻, keeping its O–O bond", "ωB97M-V": 15.1, "PBE0-D3(BJ)": 7.5, "r²SCAN-D4": -8.1, "LC-ωPBE-D3(BJ)": 17.2, "ωB97M-V in C-PCM": -2.7}, {"member": "H₂O₂, keeping its O–O bond", "ωB97M-V": 40.0, "PBE0-D3(BJ)": 38.0, "r²SCAN-D4": 30.7, "LC-ωPBE-D3(BJ)": 44.8, "CCSD(T)": 49.0, "ωB97M-V in C-PCM": 37.5}, {"member": "acetic acid", "ωB97M-V": 17.7, "PBE0-D3(BJ)": 11.4, "r²SCAN-D4": 7.6, "LC-ωPBE-D3(BJ)": 19.2, "ωB97M-V in C-PCM": 10.8}, {"member": "oxalic acid", "ωB97M-V": 3.2, "PBE0-D3(BJ)": 0.0, "r²SCAN-D4": -10.0, "LC-ωPBE-D3(BJ)": 4.5, "ωB97M-V in C-PCM": 19.1}], "agreement": {"margin": 4.0, "all methods": {"on_each_member's_sign": {"agree": 12, "disagree": 4, "too_close_to_tell": 4}, "on_each_pair's_order": {"agree": 107, "disagree": 23, "too_close_to_tell": 60}}, "PBE0-D3(BJ) against ωB97M-V": {"on_each_member's_sign": {"agree": 15, "disagree": 0, "too_close_to_tell": 5}, "on_each_pair's_order": {"agree": 151, "disagree": 0, "too_close_to_tell": 39}, "mean_difference": -3.2, "mean_absolute_difference_as_percent_of_the_mean_size": 27.4, "mean_absolute_difference_in_changes_between_members_as_percent_of_their_mean_size": 28.2}, "r²SCAN-D4 against ωB97M-V": {"on_each_member's_sign": {"agree": 13, "disagree": 3, "too_close_to_tell": 4}, "on_each_pair's_order": {"agree": 135, "disagree": 5, "too_close_to_tell": 50}, "mean_difference": -10.7, "mean_absolute_difference_as_percent_of_the_mean_size": 64.3, "mean_absolute_difference_in_changes_between_members_as_percent_of_their_mean_size": 45.0}, "LC-ωPBE-D3(BJ) against ωB97M-V": {"on_each_member's_sign": {"agree": 16, "disagree": 0, "too_close_to_tell": 4}, "on_each_pair's_order": {"agree": 151, "disagree": 0, "too_close_to_tell": 39}, "mean_difference": 2.11, "mean_absolute_difference_as_percent_of_the_mean_size": 17.8, "mean_absolute_difference_in_changes_between_members_as_percent_of_their_mean_size": 21.7}, "ωB97M-V in C-PCM against ωB97M-V": {"on_each_member's_sign": {"agree": 15, "disagree": 0, "too_close_to_tell": 5}, "on_each_pair's_order": {"agree": 132, "disagree": 12, "too_close_to_tell": 46}, "mean_difference": -5.5, "mean_absolute_difference_as_percent_of_the_mean_size": 45.6, "mean_absolute_difference_in_changes_between_members_as_percent_of_their_mean_size": 48.3}, "CCSD(T) against ωB97M-V": {"on_each_member's_sign": {"agree": 9, "disagree": 0}, "on_each_pair's_order": {"agree": 29, "disagree": 0, "too_close_to_tell": 7}, "mean_difference": 6.67, "mean_absolute_difference_as_percent_of_the_mean_size": 33.3, "mean_absolute_difference_in_changes_between_members_as_percent_of_their_mean_size": 17.7}}}, {"quantity": "the free energy of the whole reaction with the neutral reagent, between separate molecules with no explicit water at 25 °C, in kJ/mol", "methods_and_checks": ["Each cluster is a free molecule, whose name gives the bond that breaks after a dash, or as atoms 1 and 2 of its SMILES, and one step's rate isn't a film's etch rate. The functionals' values are def2-TZVPD single points by PySCF 2.15.1, in SMD water unless another continuum is named, on B3LYP-D4's structures, which a learned potential proposed, and with B3LYP-D4's vibrations. Any CCSD(T) is Psi4 1.11's DLPNO, with MP2's correction to the basis limit and ωB97M-V's solvation. The separate reactants are the cluster alone, and the etchant with its waters, each at 1 mol/L but for water, which is pure.", "Against eight measured equilibria, ωB97M-V's net reactions are 28 kJ/mol (109%) too favourable for the four in which HF replaces a borate's OH, and 6 (47%) off on average for the rest.", {"for": ["HF"], "about": "Against the NBS tables (Wagman et al., J. Phys. Chem. Ref. Data 11, Suppl. 2, 1982), ωB97M-V in SMD hydrates a lone HF 14 kJ/mol (43%) too weakly, and a water 4 kJ/mol (16%) too strongly, which by itself makes the side with HF too high."}], "members": [{"member": "water", "ωB97M-V": 16.0, "PBE0-D3(BJ)": 18.4, "r²SCAN-D4": 17.6, "LC-ωPBE-D3(BJ)": 17.9, "CCSD(T)": 17.4, "ωB97M-V in C-PCM": 22.9}, {"member": "HF", "ωB97M-V": -40.3, "PBE0-D3(BJ)": -37.3, "r²SCAN-D4": -40.5, "LC-ωPBE-D3(BJ)": -38.7, "CCSD(T)": -40.1, "ωB97M-V in C-PCM": -31.5}, {"member": "H₃PO₄", "ωB97M-V": -21.4, "PBE0-D3(BJ)": -22.6, "r²SCAN-D4": -21.8, "LC-ωPBE-D3(BJ)": -22.6, "CCSD(T)": -21.9, "ωB97M-V in C-PCM": -20.3}, {"member": "HCl", "ωB97M-V": -21.6, "PBE0-D3(BJ)": -23.4, "r²SCAN-D4": -20.1, "LC-ωPBE-D3(BJ)": -21.4, "CCSD(T)": -20.6, "ωB97M-V in C-PCM": -11.7}, {"member": "HBr", "ωB97M-V": -20.6, "PBE0-D3(BJ)": -23.7, "r²SCAN-D4": -18.3, "LC-ωPBE-D3(BJ)": -21.4, "CCSD(T)": -19.5, "ωB97M-V in C-PCM": -10.6}, {"member": "NH₃", "note": "The form of [NH2][Al]([OH])([OH])<-[OH2] that is used has NH₃(Al) and OH(Al) in place of the named form's NH₂(Al) and OH₂(Al), since none was found that is clearly lower by ωB97M-V.", "ωB97M-V": -9.0, "PBE0-D3(BJ)": -11.0, "r²SCAN-D4": -8.7, "LC-ωPBE-D3(BJ)": -12.6, "CCSD(T)": -8.2, "ωB97M-V in C-PCM": -2.2}, {"member": "NH₂OH, by its O", "note": "The form of N[O][Al]([OH])([OH])<-[OH2] that is used has NH₃(O) and OH(Al) in place of the named form's NH₂(O) and OH₂(Al), since none was found that is clearly lower by ωB97M-V.", "ωB97M-V": -6.5, "PBE0-D3(BJ)": -9.3, "r²SCAN-D4": -9.6, "LC-ωPBE-D3(BJ)": -9.6, "CCSD(T)": -4.4, "ωB97M-V in C-PCM": -4.9}, {"member": "H₂O₂, keeping its O–O bond", "ωB97M-V": 30.7, "PBE0-D3(BJ)": 34.4, "r²SCAN-D4": 30.9, "LC-ωPBE-D3(BJ)": 34.5, "CCSD(T)": 31.0, "ωB97M-V in C-PCM": 38.5}, {"member": "acetic acid", "ωB97M-V": 7.2, "PBE0-D3(BJ)": 5.2, "r²SCAN-D4": 4.8, "LC-ωPBE-D3(BJ)": 7.3, "CCSD(T)": 9.9, "ωB97M-V in C-PCM": 8.4}, {"member": "oxalic acid", "ωB97M-V": -4.9, "PBE0-D3(BJ)": -7.6, "r²SCAN-D4": -7.0, "LC-ωPBE-D3(BJ)": -5.5, "CCSD(T)": -0.5, "ωB97M-V in C-PCM": -3.0}], "agreement": {"margin": 4.0, "all methods": {"on_each_member's_sign": {"agree": 8, "disagree": 0, "too_close_to_tell": 2}, "on_each_pair's_order": {"agree": 39, "disagree": 0, "too_close_to_tell": 6}}, "PBE0-D3(BJ) against ωB97M-V": {"on_each_member's_sign": {"agree": 10, "disagree": 0}, "on_each_pair's_order": {"agree": 39, "disagree": 0, "too_close_to_tell": 6}, "mean_difference": -0.65, "mean_absolute_difference_as_percent_of_the_mean_size": 13.9, "mean_absolute_difference_in_changes_between_members_as_percent_of_their_mean_size": 11.9}, "r²SCAN-D4 against ωB97M-V": {"on_each_member's_sign": {"agree": 10, "disagree": 0}, "on_each_pair's_order": {"agree": 39, "disagree": 0, "too_close_to_tell": 6}, "mean_difference": -0.23, "mean_absolute_difference_as_percent_of_the_mean_size": 7.9, "mean_absolute_difference_in_changes_between_members_as_percent_of_their_mean_size": 8.9}, "LC-ωPBE-D3(BJ) against ωB97M-V": {"on_each_member's_sign": {"agree": 10, "disagree": 0}, "on_each_pair's_order": {"agree": 40, "disagree": 0, "too_close_to_tell": 5}, "mean_difference": -0.17, "mean_absolute_difference_as_percent_of_the_mean_size": 9.5, "mean_absolute_difference_in_changes_between_members_as_percent_of_their_mean_size": 10.9}, "CCSD(T) against ωB97M-V": {"on_each_member's_sign": {"agree": 9, "disagree": 0, "too_close_to_tell": 1}, "on_each_pair's_order": {"agree": 40, "disagree": 0, "too_close_to_tell": 5}, "mean_difference": 1.35, "mean_absolute_difference_as_percent_of_the_mean_size": 8.1, "mean_absolute_difference_in_changes_between_members_as_percent_of_their_mean_size": 6.6}, "ωB97M-V in C-PCM against ωB97M-V": {"on_each_member's_sign": {"agree": 8, "disagree": 0, "too_close_to_tell": 2}, "on_each_pair's_order": {"agree": 39, "disagree": 0, "too_close_to_tell": 6}, "mean_difference": 5.6, "mean_absolute_difference_as_percent_of_the_mean_size": 31.4, "mean_absolute_difference_in_changes_between_members_as_percent_of_their_mean_size": 17.8}}}]}